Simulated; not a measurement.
{"formula": "TiAl3", "space_group": "I4/mmm", "property": "dilute substitutional solute", "of": {"solute": "Bi"}, "method": {"name": "r²SCAN supercell, relaxed in a fixed cell and corrected for its strain", "program": "dft", "known_error": "In pure non-magnetic metals, plain r²SCAN missed 22 measured heats of solution by 0.13 eV on average and up to 0.5, 32 changes of volume by 0.6 Å³ and up to 3.8, with transition metals' the worst, and 18 bindings with a vacancy by 0.07 eV and up to 0.2, and all three heats at saturation were 0.3 to 0.7 eV too high; no compound was checked."}, "notes": ["One atom of Bi took the place of one of Al or Ti in a supercell of 64 atoms that repeats every 10.8 Å, and the atoms were relaxed in the fixed cell. Each of three unlike sites was calculated.", "No site between the atoms was calculated. Each relaxation kept its starting symmetry, so a lower form with less would have been missed. Zero-point motion and the entropy of vibrations are left out.", "An element's sites are numbered in the order in which the structure lists them."], "caution": "Some of these results are doubtful; see the notes after them.", "values": {"replaces": "Al", "site": ["Al", "4d", 0, 0.5, 0.25], "heat_of_solution_from_its_element_eV": 1.13, "chemical_potential_of_the_replaced_atom_for_that_heat_from_its_element_eV": -0.31, "heat_of_solution_at_saturation_eV": 1.13, "change_of_volume_Å3_per_solute_atom": 11.1, "strongest_binding_with_a_neighbouring_vacancy_that_is_not_rare_at_that_chemical_potential_eV": 0.21, "that_vacancy_is_of": "Ti"}, "structure": {"cell": {"a": 3.824, "c": 8.562}, "sites": [["Ti", "2a", 0, 0, 0], ["Al", "2b", 0, 0, 0.5], ["Al", "4d", 0, 0.5, 0.25]], "relaxed_in": "r²SCAN", "starting_structure": "a calculated one from the Materials Project"}, "ground_state": {"method": "r²SCAN", "program": "dft", "energy_above_hull_meV_per_atom": 9, "magnetic_order": "none"}, "notes_on_the_results": {"notes": ["Its heat of solution on Al2 is 1.13 eV, counted from rhombohedral Bi (space group R-3m). That is for the growth of the host that favours the solute most, with a chemical potential, counted from the element at 0 K, of −0.31 eV for Al, in equilibrium with solid TiAl₂ from the Materials Project. It would be 1.45 eV on Al1 and 2.75 eV on Ti, in the growth that favours each. So those differences aren't site preferences. In a growth in which the host is poorest in Al, the Bi prefers the site of Al2 to that of Ti by 2.55 eV. In a growth in which the host is poorest in Ti, the Bi prefers the site of Al2 to that of Ti by 1.31 eV. None of the compounds of Bi that were calculated would form first in that growth, so the heat at saturation is the same. The higher that is, the less dissolves.", "Relaxing moves the nearest atoms: 8 Al by 0.14 Å outwards on average; 4 Ti by 0.02 Å outwards on average. By the cell's stress and the host's bulk modulus, each atom of Bi would swell the crystal by 11.1 Å³, or 71% of a mean atom's volume. For the fixed cell's strain, 0.03 eV has been taken off its energy there. For so large a misfit, larger cells changed the heats by up to 0.2 eV in our tests. No moment was put on the solute.", "Its binding energy with a vacancy of Ti at 2.87 Å is 0.21 eV, so they attract. There the Bi, which is on Al2, moves 0.12 Å towards the empty site. With other neighbours it is 0.66 eV for Al2 at 2.70 Å and 0.50 eV for Al1 at 2.87 Å. Each is counted from the solute and the vacancy in cells of their own, with every cell corrected for its strain. A lone vacancy takes 1.84 eV on Ti, 2.25 eV on Al1 and 2.51 eV on Al2, in the growth for which the heat of solution is given. A kind that takes over 0.3 eV more than the cheapest is rare, and its binding doesn't count.", "The remaining notes are on the crystal's structure and ground state.", "The crystal lies 9 meV per atom above another structure of this formula, in space group I4/mmm too but with its atoms arranged differently."]}, "run_times": {"this_property": ["Choice of a supercell: 3 s on 16 vCPUs (AMD EPYC).", "r²SCAN single point, 8 runs: from 6 s (4 atoms, 2,304 k-points) to 3.2 min (63 atoms, 144 k-points) on 4 vCPUs, summing to 9.9 min.", "r²SCAN single point, 14 runs: from 23 s (64 atoms, 16 k-points, spin-polarised) to 9.5 min (63 atoms, 144 k-points, spin-polarised) on 16 vCPUs, summing to 27 min.", "r²SCAN relaxation in a fixed cell, 17 runs (16 k-points): from 15 s (64 atoms, 5 steps) to 81 s (63 atoms, spin-polarised, 4 steps) on 16 vCPUs, summing to 7.8 min.", "r²SCAN relaxation in a fixed cell, 3 runs (16 k-points): from 59 s (64 atoms, 4 steps) to 1.7 min (63 atoms, spin-polarised, 2 steps) on 4 vCPUs (Intel Xeon), summing to 3.8 min.", "Together these used 10 vCPU-hours.", "Its runs, timed or not, include those on the perfect crystal, but not any shared ones behind its elements' energies and its competing phases."]}}